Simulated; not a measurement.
{"formula": "Ag2Al2Te3S", "space_group": "C2", "property": "point defect", "of": {"defect": "Te on S's site"}, "method": {"name": "HSE06 supercell at one k-point, with the atoms held where r²SCAN+rVV10 left them after a search in PBEsol, and corrected for its size", "program": "VASP 6.6.1, with our DFT code for the band gap and the permittivities, and pydefect 0.10.1 for the correction", "known_error": "This sort of defect wasn't checked systematically, but donors' levels deeper than 0.1 eV were 0.3 eV from measured ones on average, and anion vacancies' 0.5 eV."}, "notes": ["Charges from +2 to −2 were calculated, in a supercell of 48 atoms whose images lie 11.5 Å apart. There, at one mean-value k-point, away from Γ, VASP relaxed 15 defect structures with PBEsol, and then, with r²SCAN+rVV10, the best at each charge that the defect held. A relaxation stops, often at its first step in the second functional, once it is predicted to gain under 4 meV more in the first or 8 meV in the second, and that gain is counted. One that runs out of steps may have up to 50 meV left. The size correction (after Kumagai and Oba) uses a static permittivity of 8.9 to 9.5 by axis.", "An electron that might trap itself beside it wasn't sought. Only the nearest neighbours are listed, so longer bonds may be left out.", "The remaining notes are on the crystal's structure and ground state.", "r²SCAN+rVV10 puts Cu's and Ag's filled d levels too high, so such a compound's gap is typically 0.6 to 1.1 eV too narrow, and can close."], "values": {"host_band_gap_eV": 2.15, "stable_charges": [0], "transition_levels": []}, "structure": {"cell": {"a": 12.931, "b": 6.252, "c": 6.12, "beta": 116.75}, "sites": [["Ag", "4c", 0.1121, 0, 0.8313], ["Al", "4c", 0.1183, 0.4647, 0.3849], ["Te", "2a", 0, 0.7032, 0], ["Te", "4c", 0.2476, 0.2207, 0.2635], ["S", "2b", 0, 0.2751, 0.5]], "relaxed_in": "r²SCAN+rVV10", "starting_structure": "a calculated one, made by putting other elements into a structure from the Materials Project or the Crystallography Open Database and relaxing it with the learned potential PET-OMat"}, "ground_state": {"method": "r²SCAN+rVV10", "program": "our DFT code", "energy_above_hull_meV_per_atom": 37, "magnetic_order": "none"}, "notes_on_the_results": {"notes": ["VASP then ran HSE06 on two of the defect's structures and on the perfect cell, with the atoms held. Those are the states that were stable in r²SCAN or might become so, and the hybrid hasn't tested any other charge. The valence-band top is the perfect cell's highest level, moved by r²SCAN's step from its k-point to the true top, and the gap of 2.2 eV is HSE06's by our DFT code. These values leave out spin–orbit coupling, which narrows the ground state's gap by 0.09 eV.", "The defect is neutral at every Fermi level, with no level found in the gap. No positive state was found to be stable in the gap (though the crossing (+1/0) lies only 0.09 eV inside the valence band). No negative state was found to be stable in the gap.", "Counting from the valence-band top, the study from r²SCAN+rVV10's energies, in the same gap, has no level in the gap.", "At a charge of 0, it has 2 Al at 2.59 Å and 2 Ag at 2.74 Å, where S had 2 Al at 2.28 Å and 2 Ag at 2.55 Å."]}, "run_times": {"this_property": ["Our DFT code, r²SCAN single point, 2 runs (8 atoms): 8 s (48 k-points) and 11 s (180 k-points) on 4 vCPUs.", "Our DFT code, r²SCAN single point with band energies, 3 runs (8 atoms): from 8 s (48 k-points, bands at 5 k-points) to 20 s (48 k-points, bands at 106 k-points) on 4 vCPUs, summing to 36 s.", "Our DFT code, HSE06 single point with band energies (8 atoms, 50 k-points, bands at 4 k-points): 2.2 min on 16 vCPUs (AMD EPYC).", "Our DFT code, r²SCAN DFPT Γ-point phonons, permittivity and Born charges with their ground state (8 atoms, 72 k-points, further k-points of its own for the field's response): 76 s on 16 vCPUs (Intel Xeon).", "pydefect, finite-size charge corrections, 15 runs: 2 to 3 s each on 4 vCPUs (AMD EPYC), summing to 37 s.", "Its runs, timed or not, include those on the perfect crystal, and the semilocal search for the defect's structures."]}}